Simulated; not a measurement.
{"formula": "Nd2Cu2Cd", "space_group": "Cmmm", "property": "electric field gradients and quadrupole couplings", "method": {"name": "r²SCAN", "program": "our DFT code", "known_error": "In our tests on 74 crystals, 83 quadrupole couplings of various elements lay typically 10% from the measured ones, and within 25% four times in five, though small ones can be far off."}, "notes": ["The gradients are for atoms at rest. Vzz is the tensor's principal value of largest size. A coupling is the size of eQVzz/h, for the isotope's tabulated quadrupole moment Q (Stone, IAEA, INDC(NDS)-0833, 2021).", "In our tests on five metals of lanthanides with 4f in the core, each relaxed in both codes, our DFT code's and VASP's gradients at atoms other than the lanthanide and Pt differed by up to a quarter, and small ones and their asymmetries by more.", "Any hyperfine field from the 4f moments of Nd is left out.", "The remaining notes are on the crystal's structure and ground state.", "Nd is calculated as trivalent, with its 4f electrons held in the core, so their moment and levels are left out. Its PAW file is pslibrary's, regenerated with an added f projector that was set by agreement with VASP."], "caution": "Some of these results are doubtful; see the notes after them.", "structure": {"cell": {"a": 4.236, "b": 14.485, "c": 3.739}, "sites": [["Nd", "4i", 0, 0.1326, 0], ["Cu", "4j", 0, 0.2969, 0.5], ["Cd", "2c", 0.5, 0, 0.5]], "relaxed_in": "r²SCAN", "starting_structure": "a calculated one from the Materials Project"}, "values": {"sites": {"Nd": {"Vzz_1e21_V_per_m2": null}, "Cu": {"Vzz_1e21_V_per_m2": 5.49, "asymmetry": 0.13, "Vzz_axis": "along c", "isotope": "63Cu", "quadrupole_coupling_size_MHz": 29.2, "highest_NQR_line_MHz": 14.6}, "Cd": {"Vzz_1e21_V_per_m2": -8.54, "asymmetry": 0.71}}}, "ground_state": {"method": "r²SCAN", "program": "our DFT code", "energy_above_hull_meV_per_atom": 0, "magnetic_order_without_4f_moments": "none"}, "notes_on_the_results": {"notes": ["In 10²¹ V/m², Vzz comes out as +4.01 (asymmetry 0.44) at Nd. That isn't given as a value, since the 4f electrons are frozen as a round shell, which leaves out their own gradient.", "By Löwdin's projections, Cu's d orbitals hold 9.71 electrons, and dxy + dx²−y² − (dxz + dyz)/2 − dz² is 0.00, with z along the axis of Vzz. These counts move charge from anions to cations, so they compare only between sites with like neighbours, and to about 0.03 electron. A positive imbalance makes Vzz more positive, but uneven p orbitals, which aren't counted, often outweigh it.", "At Cd, a coarser mesh of k-points may change the gradient by up to a quarter, or by 0.04 × 10²¹ V/m² where it is small."]}, "run_times": {"this_property": ["Our DFT code, r²SCAN single point with electric field gradients (5 atoms, 3,528 k-points): 21 s on 16 vCPUs (AMD EPYC).", "Our DFT code, r²SCAN single point with electric field gradients (5 atoms, 1,650 k-points): 46 s on 4 vCPUs (AMD EPYC).", "Our DFT code, r²SCAN single point (5 atoms, 792 k-points): 38 s on 4 vCPUs (AMD EPYC).", "Together these used 11 vCPU-minutes."]}}